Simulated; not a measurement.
{"formula": "Fr3RhF6", "space_group": "Fm-3m", "property": "band gap", "method": {"name": "HSE06, without phonons or spin–orbit coupling, but for the values that name the coupling", "program": "dft", "known_error": "In our tests on 13 compounds of Ru, Rh or Os without moments, to which it gave under 2.3 eV, HSE06's gap was always wider than the measured one, by 0.35 eV on average."}, "notes": ["If this gap lies between the filled and the empty d levels of Rh, excitations within that shell can absorb light far below it.", "The change that spin–orbit coupling makes to the gap is from HSE06 made self-consistent with it.", "The remaining notes are on the crystal's structure and ground state.", "Nearly all the compounds of Fr from which the hull is built are copies of like elements' compounds, so a missing competing phase is likelier than usual."], "structure": {"cell": {"a": 9.657}, "sites": [["Fr", "4a", 0, 0, 0], ["Fr", "8c", 0.25, 0.25, 0.25], ["Rh", "4b", 0.5, 0.5, 0.5], ["F", "24e", 0.2943, 0, 0]], "relaxed_in": "r²SCAN", "starting_structure": "a guess, made by putting other elements into another crystal's structure, with its cell estimated from like compounds, by learned potentials and a fit to DFT's volumes"}, "values": {"band_gap_eV": 4.68, "gap_type": "direct", "valence_top_at": "X", "conduction_bottom_at": "X", "least_direct_gap_eV": 4.68, "band_gap_with_spin_orbit_eV": 4.55, "least_direct_gap_with_spin_orbit_eV": 4.55}, "ground_state": {"method": "r²SCAN", "program": "dft", "energy_above_hull_meV_per_atom": 0, "band_gap_eV": 2.82, "band_gap_with_spin_orbit_eV": 2.7, "magnetic_order": "none"}, "run_times": {"this_property": ["HSE06 single point (10 atoms, 4×4×4 k-mesh): 8 s on 16 vCPUs (AMD EPYC).", "HSE06 single point with band energies (10 atoms, 16 k-points, bands at 1 k-point): 4 s on 16 vCPUs (AMD EPYC).", "HSE06+SOC single point with band energies (10 atoms, 16 k-points, bands at 1 k-point): 91 s on 32 vCPUs (AMD EPYC).", "Together these used 52 vCPU-minutes."]}}